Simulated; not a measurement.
{"formula": "Sc2ZnGa9", "space_group": "P4/mmm", "property": "Bader charges", "method": {"name": "r²SCAN, with Bader's analysis of the density", "program": "our DFT code", "known_error": "In our tests on over 100 crystals, our DFT code's and VASP's mean charges of an element differed by 0.01 e in the median, and by about 0.3 e at most, in perchlorates, where our DFT code's match a calculation with all the electrons."}, "notes": ["Sites are numbered by element in the order of the structure's list, and are given only where an element's atoms differ by 0.05 e or more.", "A Bader charge is not an oxidation state: in a salt it's usually smaller, and in an alloy it also counts how the atoms share the space.", "Our own script averages the atoms' charges, and gives any maximum of the density on a bond between two like atoms of a non-metal or metalloid to those atoms.", "Electrons between the atoms, as in an electride, count as an atom's unless the density has a maximum there."], "values": {"mean_charges_e": {"Sc": 1.42, "Zn": 0.17, "Ga": -0.33}, "charges_of_unlike_sites_e": {"Ga1": -0.12, "Ga2": -0.49, "Ga3": -0.49, "Ga4": -0.23}, "mean_basin_volumes_Å3": {"Sc": 11.4, "Zn": 14.5, "Ga": 18.5}}, "structure": {"cell": {"a": 4.074, "c": 12.259}, "sites": [["Sc", "2g", 0, 0, 0.3346], ["Zn", "1a", 0, 0, 0], ["Ga", "1c", 0.5, 0.5, 0], ["Ga", "2e", 0, 0.5, 0.5], ["Ga", "2h", 0.5, 0.5, 0.3361], ["Ga", "4i", 0, 0.5, 0.1602]], "relaxed_in": "r²SCAN", "starting_structure": "a calculated one from the Alexandria database"}, "ground_state": {"method": "r²SCAN", "program": "our DFT code", "energy_above_hull_meV_per_atom": 83, "magnetic_order": "none"}, "run_times": {"this_property": ["Our DFT code, r²SCAN single point with Bader charges (12 atoms, 432 k-points): 21 s on 4 vCPUs (AMD EPYC)."]}}